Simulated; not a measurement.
{"formula": "AgNiF3", "space_group": "R-3c", "property": "band gap", "method": {"name": "HSE06, without phonons or spin–orbit coupling", "program": "dft", "known_error": "In our tests on 44 magnetic insulators of 3d metals, HSE06 missed the measured gap, mostly an edge of absorption, by 0.7 eV on average, and was usually too wide."}, "notes": ["Excitations within a partly filled d shell can absorb light far below this gap.", "Coordinates of k are in the reciprocal axes of the conventional cell.", "The remaining notes are on the crystal's structure and ground state.", "r²SCAN+U can choose the wrong magnetic order, or give one to a crystal that really has none."], "values": {"band_gap_eV": 3.99, "gap_type": "indirect", "valence_top_at": "zone-boundary point k = (0, 0.5, 1)", "conduction_bottom_at": "Γ", "least_direct_gap_eV": 4.17, "least_direct_gap_at": "Γ", "sizes_of_the_largest_moments_within_atomic_spheres_μB": {"Ni": 1.75}}, "structure": {"cell": {"a": 5.597, "c": 13.457}, "sites": [["Ag", "6a", 0, 0, 0.25], ["Ni", "6b", 0, 0, 0], ["F", "18e", 0.4283, 0, 0.25]], "relaxed_in": "r²SCAN+U (U = 2.4 eV on Ni)", "starting_structure": "a calculated one from the Alexandria database"}, "ground_state": {"method": "r²SCAN+U", "program": "dft", "energy_above_hull_meV_per_atom": 0, "band_gap_eV": 2.5, "magnetic_order": "antiferromagnetic"}, "run_times": {"this_property": ["HSE06 single point with band energies (10 atoms, 4×4×4 k-mesh, bands at 1 k-point, spin-polarised): 30 s on 16 vCPUs (AMD EPYC)."]}}